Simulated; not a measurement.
{"formula": "VNi14As", "space_group": "P4/mmm", "property": "Bader charges", "method": {"name": "r²SCAN, with Bader's analysis of the density", "program": "our DFT code", "known_error": "In our tests on over 100 crystals, our DFT code's and VASP's mean charges of an element differed by 0.01 e in the median, and by about 0.3 e at most, in perchlorates, where our DFT code's match a calculation with all the electrons."}, "notes": ["Sites are numbered by element in the order of the structure's list, and are given only where an element's atoms differ by 0.05 e or more.", "A Bader charge is not an oxidation state: in a salt it's usually smaller, and in an alloy it also counts how the atoms share the space.", "Our own script averages the atoms' charges, and gives any maximum of the density on a bond between two like atoms of a non-metal or metalloid to those atoms.", "Electrons between the atoms, as in an electride, count as an atom's unless the density has a maximum there.", "The remaining notes are on the crystal's structure and ground state.", "r²SCAN can give a metal moments that are too large, or that the real one lacks, and can choose the wrong order."], "values": {"mean_charges_e": {"V": 1.12, "Ni": -0.07, "As": -0.16}, "charges_of_unlike_sites_e": {"Ni1": 0.05, "Ni2": -0.03, "Ni3": 0.0, "Ni4": -0.15, "Ni5": -0.09}, "mean_basin_volumes_Å3": {"V": 9.1, "Ni": 10.7, "As": 13.6}}, "structure": {"cell": {"a": 4.979, "c": 6.963}, "sites": [["V", "1a", 0, 0, 0], ["Ni", "1b", 0, 0, 0.5], ["Ni", "1d", 0.5, 0.5, 0.5], ["Ni", "2e", 0, 0.5, 0.5], ["Ni", "2f", 0, 0.5, 0], ["Ni", "8r", 0.2488, 0.2488, 0.2521], ["As", "1c", 0.5, 0.5, 0]], "relaxed_in": "r²SCAN", "starting_structure": "a calculated one from the Alexandria database"}, "ground_state": {"method": "r²SCAN", "program": "our DFT code", "energy_above_hull_meV_per_atom": 53, "magnetic_order": "ferrimagnetic"}, "run_times": {"this_property": ["Our DFT code, r²SCAN single point with Bader charges (16 atoms, 1,210 k-points, spin-polarised): 67 s on 16 vCPUs (AMD EPYC)."]}}